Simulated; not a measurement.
{"formula": "Sn4GeS5", "space_group": "I4", "property": "second-order optical susceptibility", "method": {"name": "r²SCAN perturbation theory to third order, for the electrons at low frequency with the ions held", "program": "The DFT code, with our own scripts for the figures over directions", "known_error": "The error of these figures isn't known, since our tests against measurement counted no such run."}, "notes": ["The response has local fields but no excitons, and keeps r²SCAN's own gap, which is about 0.7 eV on its k-mesh, though a mesh can miss the band edges.", "Where a cation has a lone pair, as Pb, Bi and Sn can, r²SCAN can greatly overstate the polar distortion, as it did in PbTiO₃ and Sn₂P₂S₆.", "The values leave out spin–orbit coupling."], "caution": "Some of these results are doubtful; see the notes after them.", "values": {"powder_d_pm_per_V": null, "largest_d_with_pump_and_harmonic_polarised_alike_pm_per_V": null}, "structure": {"cell": {"a": 9.12, "c": 5.817}, "sites": [["Sn", "8c", 0.1066, 0.2988, 0], ["Ge", "2a", 0, 0, 0.4872], ["S", "2a", 0, 0, 0.0646], ["S", "8c", 0.104, 0.2838, 0.5368]], "relaxed_in": "r²SCAN", "starting_structure": "a calculated one from the Alexandria database"}, "ground_state": {"method": "r²SCAN", "program": "dft", "energy_above_hull_meV_per_atom": 113, "magnetic_order": "none"}, "notes_on_the_results": {"notes": ["This run failed a check, so its figures are only in these notes, as calculated, and aren't given as values. In r²SCAN the least direct gap is only 0.62 eV, under our limit of 0.7 eV, below which a response of third order depends strongly on the gap, and may not be converged.", "d = χ⁽²⁾/2 in pm/V, with x, y and z along a, b and c: d₃₃ = +2254, d₃₁ = −745, and symmetry gives the rest.", "Kurtz and Perry's root mean square over orientations, as for a powder, is 1018 pm/V. With the pump and its harmonic polarised alike, d reaches 2254 pm/V, along c.", "The electrons' refractive index at low frequency is 4.965 for light polarised across c and 4.408 along it. Miller's ratio, the powder's d over the cube of the mean susceptibility of 21.9, is 0.097 pm/V. The run bounds its own numerical error at 0.53 pm/V in an entry of d.", "A vibration at Γ is imaginary, at 56i cm⁻¹, so in r²SCAN the crystal would distort, unless zero-point motion or heat holds it. The values are for the structure as it stands.", "The remaining notes are on the crystal's structure and ground state.", "At its size, the gap in r²SCAN is typically 20 to 40% too narrow, by our tests, and can be under half the real one."]}, "run_times": {"this_property": ["r²SCAN DFPT Raman tensors and χ⁽²⁾ with their ground state (10 atoms, 4×4×4 k-mesh, 7×7×7 k-mesh for the density and further k-points of its own for the field's response): 25 min on 16 vCPUs (AMD EPYC)."]}}